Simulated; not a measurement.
{"formula": "Nd3SbO7", "space_group": "Cmcm", "property": "Mössbauer parameters", "of": {"nucleus": "121Sb"}, "method": {"name": "r²SCAN", "program": "our DFT code", "known_error": "In our tests its isomer shifts missed 16 measured ones by 0.5 mm/s on average, and its quadrupole couplings missed 83 measured ones of various elements, three of them Sb's, by 10% in the median."}, "notes": ["The parameters are for atoms at rest. Velocities are for the γ ray of 37.13 keV. The coupling is eQVzz, for the ground level's tabulated quadrupole moment Q of −543 mb (Stone, IAEA, INDC(NDS)-0833, 2021).", "The isomer shift is against InSb, from the density at the nucleus by a straight line that is fitted to the measured shifts of 16 sites. In our tests that line put InSb itself at +0.47 mm/s, and not at zero. How well it ranks similar crystals hasn't been tested. Any hyperfine field from the 4f moments of Nd is left out.", "Spin–orbit coupling is left out, which can move the gradients at and beside Sb. In our tests it moved some heavy elements' by next to nothing, and Bi's in Bi₂Se₃ by over half.", "The remaining notes are on the crystal's structure and ground state.", "Nd is calculated as trivalent, with its 4f electrons held in the core, so their moment and levels are left out. Its PAW file is pslibrary's, regenerated with an added f projector that was set by agreement with VASP.", "The gap in r²SCAN is usually too narrow, but the 4f levels that are left out, above all Pr's and Tb's, can really lie inside a wide gap, and make the real one narrower still.", "The ground state's values with spin–orbit coupling are our DFT code's without it, plus the changes that VASP finds in r²SCAN, since our DFT code can't add it with our PAW files that hold 4f electrons in the core."], "values": {"sites": {"Sb": {"isomer_shift_mm_per_s": 7.84, "quadrupole_coupling_mm_per_s": -6.29, "Vzz_1e21_V_per_m2": 14.3, "asymmetry": 0.29, "Vzz_axis": "along c"}}}, "structure": {"cell": {"a": 7.664, "b": 10.884, "c": 7.712}, "sites": [["Nd", "4a", 0, 0, 0], ["Nd", "8g", 0.2338, 0.2669, 0.25], ["Sb", "4b", 0, 0.5, 0], ["O", "4c", 0, 0.1344, 0.25], ["O", "4c", 0, 0.4391, 0.25], ["O", "4c", 0, 0.8703, 0.25], ["O", "16h", 0.19, 0.3782, 0.5282]], "relaxed_in": "r²SCAN", "starting_structure": "a calculated one from the Materials Project"}, "ground_state": {"method": "r²SCAN", "program": "our DFT code", "energy_above_hull_meV_per_atom": 0, "magnetic_order_without_4f_moments": "none"}, "notes_on_the_results": {"notes": ["By Löwdin's projections, Sb's valence shell holds 1.00 s and 1.78 p electrons, of which the p orbital along the axis of Vzz holds 0.58 electrons, and the two across it 0.60 each on average. These counts move charge from anions to cations, so they compare only between sites with like neighbours, and to about 0.03 electron. In our tests an imbalance of under 0.2 electron followed the gradient poorly. In a few test crystals an s electron was worth about −19 mm/s of shift, and a p electron +1."]}, "run_times": {"this_property": ["Our DFT code, r²SCAN single point with electric field gradients (22 atoms, 128 k-points): 23 s on 4 vCPUs (AMD EPYC).", "Our DFT code, r²SCAN single point (22 atoms, 128 k-points): 35 s on 4 vCPUs (AMD EPYC).", "Together these used 3.9 vCPU-minutes."]}}